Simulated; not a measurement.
{"formula": "SiC", "space_group": "P3m1", "property": "second-order optical susceptibility", "method": {"name": "r²SCAN perturbation theory to third order, for the electrons at low frequency with the ions held", "program": "The DFT code, with our own scripts for the figures over directions", "known_error": "In our tests on 17 crystals with gaps over 1.5 eV in r²SCAN, a main entry was typically 15% from the one measured with infrared light and at worst 3 times it, in NaNO₂, and small entries were far rougher."}, "notes": ["The response has local fields but no excitons, and keeps r²SCAN's own gap, which is about 2.7 eV on its k-mesh, though a mesh can miss the band edges.", "d is half of χ⁽²⁾, in Voigt's notation with x along a and z along c. Symmetry, and Kleinman's at low frequency, gives the entries that aren't listed, and all change sign in the inverted crystal.", "A powder's d is Kurtz and Perry's root mean square over orientations, which ignores phase matching. The largest d is a size, without its sign.", "Miller's ratio is the powder's d over the cube of the mean linear susceptibility.", "The remaining notes are on the crystal's structure and ground state.", "The gap in r²SCAN is typically 20 to 30% too narrow, by our tests."], "structure": {"cell": {"a": 3.078, "c": 67.986}, "sites": [["Si", "1a", 0, 0, 0], ["Si", "1a", 0, 0, 0.0741], ["Si", "1a", 0, 0, 0.1482], ["Si", "1a", 0, 0, 0.2963], ["Si", "1a", 0, 0, 0.3704], ["Si", "1a", 0, 0, 0.5185], ["Si", "1a", 0, 0, 0.5926], ["Si", "1a", 0, 0, 0.7408], ["Si", "1a", 0, 0, 0.8519], ["Si", "1b", "1/3", "2/3", 0.0371], ["Si", "1b", "1/3", "2/3", 0.1852], ["Si", "1b", "1/3", "2/3", 0.2593], ["Si", "1b", "1/3", "2/3", 0.4074], ["Si", "1b", "1/3", "2/3", 0.4815], ["Si", "1b", "1/3", "2/3", 0.6296], ["Si", "1b", "1/3", "2/3", 0.7037], ["Si", "1b", "1/3", "2/3", 0.7778], ["Si", "1b", "1/3", "2/3", 0.926], ["Si", "1c", "2/3", "1/3", 0.1111], ["Si", "1c", "2/3", "1/3", 0.2222], ["Si", "1c", "2/3", "1/3", 0.3333], ["Si", "1c", "2/3", "1/3", 0.4445], ["Si", "1c", "2/3", "1/3", 0.5556], ["Si", "1c", "2/3", "1/3", 0.6667], ["Si", "1c", "2/3", "1/3", 0.8148], ["Si", "1c", "2/3", "1/3", 0.8889], ["Si", "1c", "2/3", "1/3", 0.963], ["C", "1a", 0, 0, 0.0278], ["C", "1a", 0, 0, 0.1019], ["C", "1a", 0, 0, 0.176], ["C", "1a", 0, 0, 0.3241], ["C", "1a", 0, 0, 0.3982], ["C", "1a", 0, 0, 0.5463], ["C", "1a", 0, 0, 0.6204], ["C", "1a", 0, 0, 0.7686], ["C", "1a", 0, 0, 0.8797], ["C", "1b", "1/3", "2/3", 0.0649], ["C", "1b", "1/3", "2/3", 0.213], ["C", "1b", "1/3", "2/3", 0.2871], ["C", "1b", "1/3", "2/3", 0.4352], ["C", "1b", "1/3", "2/3", 0.5093], ["C", "1b", "1/3", "2/3", 0.6574], ["C", "1b", "1/3", "2/3", 0.7315], ["C", "1b", "1/3", "2/3", 0.8056], ["C", "1b", "1/3", "2/3", 0.9538], ["C", "1c", "2/3", "1/3", 0.139], ["C", "1c", "2/3", "1/3", 0.2501], ["C", "1c", "2/3", "1/3", 0.3612], ["C", "1c", "2/3", "1/3", 0.4723], ["C", "1c", "2/3", "1/3", 0.5834], ["C", "1c", "2/3", "1/3", 0.6945], ["C", "1c", "2/3", "1/3", 0.8426], ["C", "1c", "2/3", "1/3", 0.9167], ["C", "1c", "2/3", "1/3", 0.9908]], "relaxed_in": "r²SCAN", "starting_structure": "a calculated one from the Materials Project"}, "values": {"powder_d_pm_per_V": 6.02, "largest_d_with_pump_and_harmonic_polarised_alike_pm_per_V": 10.1, "light_polarised_for_that_d": "along c", "d_pm_per_V": {"d33": 10.1, "d31": -5.76, "d22": -0.89}, "refractive_indices_for_light_polarised": {"across c": 2.558, "along c": 2.598}, "miller_ratio_pm_per_V": 0.034}, "measured": ["Measured on SiC (phase not stated): refractive index 2.68 (at 496 nm, in the basal plane).", "Measured on SiC (6H, P63mc): refractive index 2.68 (at 620 nm, along c, 293 K).", "Measured on SiC (carborundum): refractive index 2.654 (at 589 nm, in the basal plane).", "Measured on SiC (moissanite, P63mc): refractive index 2.654 (single crystal, at 755 nm, along c).", "Measured on SiC (hexagonal, P63mc): refractive index 2.65 (at 589 nm, in the basal plane, 298 K).", "Measured on SiC (moissanite, hexagonal, Z = 6, P63mc): refractive index 2.697 (at 589 nm, along c)."], "ground_state": {"method": "r²SCAN", "program": "dft", "energy_above_hull_meV_per_atom": 0, "magnetic_order": "none"}, "run_times": {"this_property": ["r²SCAN DFPT Raman tensors and χ⁽²⁾ with their ground state (54 atoms, 25 k-points, 121-point k-mesh for the density and further k-points of its own for the field's response): 6.7 min on 16 vCPUs (Intel Xeon)."]}}